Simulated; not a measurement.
{"formula": "BaSe3", "space_group": "P2_12_12", "property": "refractive index and optical absorption", "method": {"name": "r²SCAN+rVV10 by independent particles, moved to HSE06's gap, without excitons, local fields, phonons or spin–orbit coupling", "program": "dft", "known_error": "In our tests on 54 crystals with direct gaps over 1.2 eV, it missed the refractive index measured below the gap by 3% on average, while Abbe numbers were about a quarter too high, and absorption near the edge was often only half the measured."}, "notes": ["Local fields, which are strong in a molecule or a molecular ion, would lower the index most along its bonds, and can halve the birefringence.", "The onsets share the error of HSE06's gap. In our tests on 150 semiconductors to which it gave 1 to 4 eV, HSE06 missed the measured gap by 0.3 eV on average, and was up to about 1 eV too narrow in ionic ones.", "Coordinates of k are in the reciprocal axes of the conventional cell."], "caution": "The crystal's structure or ground state is in some doubt; see the notes after the results.", "structure": {"cell": {"a": 8.625, "b": 10.476, "c": 5.327}, "sites": [["Ba", "2a", 0, 0, -0.0057], ["Ba", "2b", 0, 0.5, 0.0068], ["Se", "4c", 0.1711, 0.7814, 0.4207], ["Se", "4c", 0.2479, 0.7496, 0.9941], ["Se", "4c", 0.2421, 0.0021, 0.4829]], "relaxed_in": "r²SCAN+rVV10", "starting_structure": "a guess, made by putting other elements into another crystal's structure, and relaxing or resizing it with learned potentials"}, "values": {"refractive_index_at_long_wavelengths": 2.92, "electronic_permittivity": 8.77, "refractive_index_at_589_nm": 2.97, "refractive_index_at_589_nm_by_polarisation": {"along a": 2.26, "along b": 3.45, "along c": 3.18}, "birefringence_at_long_wavelengths": 1.151, "birefringence_at_589_nm": 1.195, "abbe_number": null, "onset_of_direct_absorption_at_1_per_μm_eV": 1.36, "onset_above_band_gap_eV": 0.17, "onset_of_direct_absorption_at_10_per_μm_eV": 1.76, "direct_absorption_at_589_nm_per_μm": 28, "efficiency_of_an_ideal_solar_cell_0.5_μm_thick_by_direct_absorption_percent": 27.8}, "ground_state": {"method": "r²SCAN+rVV10", "program": "dft", "energy_above_hull_meV_per_atom": 53, "magnetic_order": "none"}, "notes_on_the_results": {"notes": ["Every transition is moved up by 0.49 eV, which makes the least direct gap 1.32 eV, as in HSE06. The band gap in HSE06 is 1.18 eV, and without phonons nothing is absorbed between the two.", "The transition across r²SCAN+rVV10's least direct gap, at a point near k = (0.13, 0, 0.5), is weak: its Kane energy 2|p|²/m is 0.07 eV, as a mean over polarisations (0.21 along a, 0.00 along b and 0.00 along c). The first transition at that point whose mean Kane energy is 1 eV or more lies 0.61 eV higher.", "Some polarisation reaches 1 per μm at 1.33 eV, and at 1.52 eV all of them do, a spread of 0.19 eV. By axis, it is first reached at 1.42 eV along a, 1.33 eV along b and 1.52 eV along c.", "Up to 8 eV, the mean ε₂, smoothed by 0.1 eV, has peaks of 9.3 at 2.0 eV, 6.6 at 3.3 eV and 8.2 at 5.9 eV.", "Light of 589 nm lies above the direct gap, so the index there is the real part of a complex one, which we haven't tested and which can change fast with the wavelength. The mean index doesn't rise from 656 nm to 486, where it is 3.75 and 2.55, so it has no Abbe number.", "The mean indices, the absorption, its onsets and the efficiency are from n and k averaged over the three principal polarisations, whose permittivities are the eigenvalues of the complex tensor. The electronic permittivity is the mean of those eigenvalues in the static limit, and so needn't be the mean index squared. At 589 nm the three polarisations have indices of 2.26, 3.18 and 3.45, and coefficients 4πk/λ of 3.4, 34 and 45 per μm. Where the polarisations differ much, a real film or powder can be far from their mean, depending on its grains' size and orientation.", "Sunlight (AM1.5G) offers 40.8 mA/cm² above the band gap of 1.18 eV, of which a film 500 nm thick on a mirror, with no reflection at its front, absorbs 34.2 by direct transitions. With only the radiative loss of a perfect absorber with that gap, a film's efficiency would be 27.8%.", "The remaining notes are on the crystal's structure and ground state.", "The crystal lies 53 meV per atom above another structure of this formula, a measured one (COD 7221478) in space group P-42_1m.", "At its size, the gap in r²SCAN+rVV10 is typically 20 to 40% too narrow, by our tests, and can be under half the real one."]}, "run_times": {"this_property": ["HSE06 single point with band energies (16 atoms, 32 k-points, bands at 2 k-points): 35 s on 32 vCPUs (AMD EPYC).", "r²SCAN+rVV10 single point with independent-particle optics (16 atoms, 72 k-points, 221 bands, k·p interpolation between the k-points): 3.2 min on 4 vCPUs (AMD EPYC).", "r²SCAN+rVV10 single point with independent-particle optics (16 atoms, 72 k-points, 1 k-point for the optics, 46 empty bands): 98 s on 4 vCPUs (AMD EPYC).", "Together these used 38 vCPU-minutes."]}}